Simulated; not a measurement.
{"formula": "Mo3Sb7", "space_group": "Im-3m", "property": "sound speeds, the Debye temperature, and rough estimates of the thermal conductivity", "method": {"name": "Christoffel's equation for sound, starting from the crystal as relaxed in LDA", "program": "dft", "run_in": "LDA", "by_quantity": ["Debye temperature, longitudinal speed of sound, transverse speed of sound: LDA, from the elastic constants"], "in_general": "The elastic constants, from strained cells in the ground state's own method, give the speeds and the Debye temperature. Cahill's model gives the conductivity of a glass, and Slack's formula a rough one for the crystal, with no scattering calculated and the anharmonicity guessed from Poisson's ratio. In our test on 51 measured crystals, with r²SCAN's elastic constants, Slack's was typically off by a factor of 2.6, either way. The ground state's own program gives the stresses. Our own scripts fit the elastic constants to them, and apply the published formulas."}, "values": {"longitudinal_sound_speed_of_a_polycrystal_in_km/s": 4.85, "shear_sound_speed_of_a_polycrystal_in_km/s": 2.61, "Debye_mean_of_the_sound_speeds_in_km/s": 2.91, "highest_sound_speed_in_any_direction_in_km/s": 4.97, "lowest_sound_speed_in_any_direction_in_km/s": 2.38, "acoustic_impedance_of_a_polycrystal_in_MRayl": 43.1, "Debye_temperature_from_the_elastic_constants_in_K": 313, "least_lattice_thermal_conductivity_at_300_K_by_Cahill's_model_in_W/(m_K)": 0.68, "lattice_thermal_conductivity_at_300_K_by_Slack's_formula_in_W/(m_K)": null}, "structure": {"cell": {"a": 9.481}, "sites": [["Mo", "12e", 0.3424, 0, 0], ["Sb", "12d", 0.25, 0, 0.5], ["Sb", "16f", 0.1613, 0.1613, 0.1613]], "relaxed_in": "LDA", "starting_structure": "a calculated one from the Alexandria database"}, "notes_on_the_results": {"notes": ["Sound, from the elastic constants by the DFT code's LDA: in a polycrystal 4.85 km/s lengthwise and 2.61 in shear, from a bulk modulus of 128 GPa, a shear modulus of 60.7 GPa and a density of 8.89 g/cm³. Its acoustic impedance is 43.1 MRayl.", "The three waves' speeds in km/s are 4.68, 2.78 and 2.78 along a. Over all directions they range from 2.38 to 4.97.", "Debye temperature: 313 K, from a mean speed of 2.91 km/s, which is over the single crystal's directions and weights the slowest waves most.", "Cahill's model gives 0.68 W/(m K) at 300 K for the conductivity that its lattice would have as a glass, which is roughly the least that it could have.", "In LDA it is a metal, whose electrons carry and scatter heat, so Slack's estimate is left out."]}, "run_times": {"this_calculation": ["LDA relaxation in a fixed cell for the elastic constants, 2 runs (20 atoms, 9×9×9 k-mesh): 4.0 min (6 steps) and 4.3 min (7 steps) on 16 vCPUs."]}}